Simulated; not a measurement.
{"formula": "IrSb3", "space_group": "Im-3", "property": "relaxed structure and ground state", "method": {"name": "vdW-DF3-opt2", "program": "VASP 6.6.1", "in_general": "The crystal is relaxed with density functional theory in VASP, a plane-wave PAW code, using vdW-DF3-opt2, a nonlocal van der Waals functional, with spin. DFT starts from a learned potential's guess (PET-MAD or PET-OMat) where that lies near the starting structure, and from the starting structure too where the guess goes far. A few collinear magnetic orders are tried wherever a moment survives, and the relaxation keeps the starting symmetry unless such an order lowers it. All this is at 0 K, for perfectly ordered crystals, without zero-point energy, spin–orbit coupling or a Hubbard U. VASP gives the energies, forces and stresses, and our own optimiser moves the atoms and the cell, with the stress corrected for the finite cutoff."}, "values": {"volume_Å3_per_atom": 25.55, "density_g_per_cm3": 9.06, "formation_energy_eV_per_atom": -0.286, "band_gap_eV": 0.0, "magnetic_order": "none"}, "structure": {"cell": {"a": 9.35}, "sites": [["Ir", "8c", 0.25, 0.25, 0.25], ["Sb", "24g", 0, 0.1537, 0.3397]], "relaxed_in": "vdW-DF3-opt2", "starting_structure": "a measured one from the Crystallography Open Database", "before_relaxation": {"space_group": "Im-3", "cell": {"a": 9.249}, "sites": [["Ir", "8c", 0.25, 0.25, 0.25], ["Sb", "24g", 0, 0.157, 0.343]]}}, "measured": ["Measured at an unlisted temperature: a = 9.249 Å (Kjekshus and Pedersen, Acta Crystallographica 14, 1065, 1961; COD 2310426). The relaxed volume is 3.3% larger. In the measured cell, the relaxed fractional coordinates put every atom within 0.05 Å of its measured place."], "notes_on_the_results": {"notes": ["Relaxed IrSb₃: space group Im-3, 16 atoms in the primitive cell, 25.55 Å³ per atom, 9.06 g/cm³", "Neighbours: Ir has 6 Sb at 2.64 Å [octahedron, angles 85 to 95°]. Sb has 2 Ir at 2.64 Å and 2 Sb at 2.87 and 3.00 Å.", "Formation energy: −0.286 eV per atom, from fcc Ir (space group Fm-3m) and rhombohedral Sb (space group R-3m).", "Magnetism: no moments survive from a start with parallel spins.", "Band gap (vdW-DF3-opt2): none, or under 0.05 eV, as the valence and conduction bands touch or nearly do. They are at most 0.03 eV apart, and the search goes no further. The density of states at the Fermi level, averaged over about 0.1 eV, is under 0.02 per eV per atom."]}, "run_times": {"this_calculation": ["VASP, vdW-DF3-opt2 single point, 2 runs (16 atoms): 2.0 min (5×5×5 k-mesh) and 2.2 min (3×3×3 k-mesh, spin-polarised, light settings) on 32 vCPUs.", "The learned potential PET-OMat, finite-difference Hessian to precondition DFT's relaxation (16 atoms): 10 s on 4 vCPUs (AMD EPYC).", "VASP, vdW-DF3-opt2 relaxation (16 atoms, 4×4×4 k-mesh, 3 steps): 4.0 min on 32 vCPUs (Intel Xeon).", "VASP, vdW-DF3-opt2 single point with band energies (16 atoms, 5×5×5 k-mesh, bands at 85 k-points): 14 min on 32 vCPUs (Intel Xeon).", "Together these used 12 vCPU-hours."]}}